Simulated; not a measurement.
{"material": "amorphous Ta₂O₅", "defect": "H in place of O", "method": "These results are calculated by density functional theory, in the hybrid HSE06 unless a key names another functional. The film is modelled by 6 periodic cells, with no surface, which were chosen from 8 for a low energy and a wide gap. First the learned potential PET-MAD-S 1.6 quenched them from the melt at about 70 K/ps, with springs to keep hot anions from pairing. r²SCAN then aged each by keeping whichever of over 100 local disturbances lowered it, and r²SCAN+rVV10 relaxed it to zero stress. Plain r²SCAN then relaxed its atoms once more. Each site is a random O atom of a cell. The film only relaxes about the defect, and isn't melted or annealed with it, so an impurity that was there during growth may be bonded otherwise. Our plane-wave PAW DFT code relaxed each charge at fixed volume and spin, first in r²SCAN (500 eV) from distorted starts and from the neighbouring charges' structures, and then in HSE06 (450 eV) from the best of those, at Γ. Spin–orbit coupling and zero-point motion are left out. Charged cells have Kumagai and Oba's correction, and vertical levels that of Gake et al., both in our own code, with the film's dielectric constants from perturbation theory in r²SCAN, at Γ in one to three of its cells.", "known_error": "In our tests, mostly on vacancies, H and main-group guests in oxides and nitrides, a site's thermodynamic level in HSE06 moved by 0.05 eV in VASP at the same structures (root mean square), by 0.2 in a cell four times as large, and by 0.2 with 60% more starts, which moved a mean of six sites by 0.1. Most hardly moved, and a few by 1 eV or more. Those starts moved HSE06's vertical levels by 0.4 eV, and formation energies in both HSE06 and r²SCAN by 0.2, apart from two sites in Si₃N₄. Where we compared them, HSE06's gaps of such cells lay from about 1.5 eV under measured ones (SiO₂ and AlN) to about 1 over (Nb₂O₅), so whether a level near an edge is in a real film's gap isn't settled.", "check_against_measurements": "In HSE06, eleven vertical levels in amorphous oxides were 0.9 eV from measured absorption, photoemission and detrapping energies (root mean square), which misses our bar of 0.6, though an absorption also has the attraction that these leave out. The error in a change was 1.2 eV, against 2.1 for predicting none. HSE06's thermodynamic levels in two silicate glasses failed against redox potentials in melts: under 80% of pairs were in order, and changes were worse than predicting none. A melt compensates each charge and these cells don't, and the errors follow the defect's charge, by about 1 eV for each unit.", "definitions": "A level is the Fermi level at which two relaxed charges are equal in energy, whatever barrier lies between them. A vertical level keeps the atoms of its first charge, and has no attraction between electron and hole. Each method's edges are its own highest filled and lowest empty levels of the same cell with nothing added. They can be tail states, and they and the film's own traps can lie on the miscoordinated atoms that a fast quench leaves. U is the level at which a charge gains an electron less that at which it loses one. It is given only at sites where every carrier is on or beside the defect, so its mean needn't be the difference of the mean levels. A carrier counts as spread if under about half of it lies in a sphere of 15 atoms' volume. So small a cell can't hold a shallow, hydrogen-like state. A state with no unpaired electron is spin-restricted. Each method has its own state of each charge, which is the lowest that it found, except that one with a spread carrier has to be 0.7 eV lower to count, and one with a carrier trapped elsewhere 0.5 eV. Charges that weren't tried can be lower, as the film itself can trap further carriers. A bond is any contact within 0.45 Å of the covalent radii's sum that no third atom bridges at over 80°. Formation energies have the Fermi level at the method's own valence edge, and exchange atoms with H₂ molecules and O₂ molecules. They leave out what the glass itself gained, where undoing the defect shows a gain. An atom's spin or share is that in its Voronoi cell.", "charges_tried": ["+1", "0", "−1"], "site": "6 of 6", "place_angstrom": [7.75, 3.27, 7.35], "bonds_of_the_O_that_was_there_in_r2scan": "Ta at 1.78, Ta at 2.11 Å", "the_host_cells_atoms_by_number_of_bonds_in_r2scan": {"O": {"2": 54, "3": 21}, "Ta": {"4": 1, "5": 9, "6": 18, "7": 2}}, "structure_before_relaxing_made_from_the_r2scan_host": {"lattice_angstrom": [[11.771, -0.259, -0.158], [-0.258, 11.714, 0.072], [-0.147, 0.063, 10.835]], "positions_angstrom": {"O1": [6.88, 5.65, 2.78], "O2": [3.8, 0.93, 8.19], "O3": [10.75, 1.14, 3.87], "O4": [6.19, 8.53, 7.12], "O5": [8.62, 11.17, 3.33], "O6": [0.07, 5.25, 7.31], "O7": [11.25, 5.93, 4.68], "O8": [5.7, 2.17, 9.89], "O9": [7.59, 6.25, 7.73], "O10": [4.79, 5.9, 7.98], "O11": [0.36, 3.97, 9.86], "O12": [8.88, 4.71, 0.42], "O13": [8.34, 9.63, 6.53], "O14": [4.68, 4.22, 3.54], "O15": [10.03, 8.7, 3.91], "O16": [6.92, 3.32, 1.42], "O17": [3.72, 3.0, 0.75], "O18": [0.02, 7.33, 10.18], "O19": [7.99, 8.76, 2.0], "O20": [2.47, 4.02, 6.28], "O21": [2.38, 10.32, 9.46], "O22": [5.54, 10.63, 3.24], "O23": [1.29, 1.76, 7.26], "O24": [2.24, 11.01, 6.67], "O25": [1.93, 5.25, 3.95], "O26": [4.18, 1.75, 5.39], "O27": [5.2, 10.63, 8.81], "O28": [0.22, 9.36, 5.98], "O29": [8.71, 3.28, 3.51], "O30": [5.91, 9.42, 0.52], "O31": [2.63, 3.12, 8.89], "O32": [11.24, 0.87, 9.79], "O33": [4.19, 6.58, 5.5], "O34": [7.0, 7.18, 4.82], "O35": [10.67, 11.43, 1.7], "O36": [6.95, 1.12, 4.34], "O37": [3.32, 9.97, 1.47], "O38": [2.08, 2.46, 3.25], "O39": [4.24, 0.28, 0.14], "O40": [1.94, 1.11, 10.06], "O41": [1.88, 0.48, 1.67], "O42": [-0.07, 3.37, 5.35], "O43": [5.27, 11.01, 6.23], "O44": [9.28, 1.61, 5.73], "O45": [8.77, 1.92, 9.84], "O46": [9.37, 9.86, 0.3], "O47": [9.12, 7.62, 10.1], "O48": [10.74, 8.2, 1.55], "O49": [4.25, 6.86, 3.08], "O50": [7.81, 0.35, 7.66], "O51": [9.7, 5.87, 2.59], "O52": [6.9, 6.97, 10.6], "O53": [10.74, 9.3, 8.57], "O54": [1.86, 6.74, 6.01], "O55": [1.03, 7.52, 3.08], "O56": [8.87, 1.57, 1.63], "O57": [0.51, 10.06, 0.28], "O58": [6.21, 4.84, 5.71], "O59": [0.43, 10.75, 3.52], "O60": [9.99, 5.4, 8.98], "O61": [2.64, 8.86, 4.65], "O62": [4.86, 3.24, 7.58], "O63": [4.79, 1.31, 2.74], "O64": [1.16, 0.84, 4.98], "O65": [9.68, 7.58, 6.49], "O66": [11.65, 2.16, 1.5], "O67": [6.76, 0.35, 0.83], "O68": [10.55, 11.29, 6.5], "O69": [6.91, 4.48, 9.39], "O70": [3.49, 8.67, 7.61], "O71": [2.02, 6.32, 8.67], "O72": [3.15, 11.3, 4.21], "O73": [10.78, 2.15, 7.67], "O74": [7.52, 9.66, 9.23], "Ta75": [7.51, 8.73, 10.9], "Ta76": [8.28, 4.61, 2.24], "Ta77": [7.33, 2.0, 0.21], "Ta78": [5.55, 5.86, 4.2], "Ta79": [9.51, 9.79, 2.37], "Ta80": [8.82, 1.89, 7.7], "Ta81": [6.67, 10.31, 7.66], "Ta82": [0.74, 2.27, 9.05], "Ta83": [7.74, 7.66, 6.42], "Ta84": [3.79, 2.84, 2.63], "Ta85": [1.61, 10.39, 4.97], "Ta86": [8.26, 5.8, 9.72], "Ta87": [5.14, 0.19, 4.53], "Ta88": [2.67, 7.04, 4.08], "Ta89": [10.46, 1.18, 0.57], "Ta90": [0.7, 1.01, 3.05], "Ta91": [11.39, 1.3, 5.82], "Ta92": [3.27, 2.45, 6.86], "Ta93": [0.82, 4.99, 5.5], "Ta94": [3.26, 6.86, 7.36], "Ta95": [0.15, 5.69, 9.08], "Ta96": [8.71, 1.35, 3.82], "Ta97": [3.45, 10.6, 8.03], "Ta98": [10.39, 9.36, 6.75], "Ta99": [3.81, 2.0, 9.96], "Ta100": [5.1, 10.8, 1.44], "Ta101": [10.8, 8.6, 10.43], "Ta102": [10.94, 7.14, 3.25], "Ta103": [6.14, 4.61, 7.6], "Ta104": [2.13, 10.98, 0.42], "H105": [7.75, 3.27, 7.35]}}, "gap_in_hse06_ev": 4.88, "gap_in_r2scan_ev": 3.79, "levels": [{"charges": "+1/0", "above_valence_edge_in_hse06_ev": 3.79, "below_conduction_edge_in_hse06_ev": 1.09, "above_valence_edge_in_r2scan_ev": 3.05, "notes_on_hse06": ["Here the spin changes on the atoms beside the H, and hardly on the H itself."]}, {"charges": "0/−1", "above_valence_edge_in_hse06_ev": 5.02, "below_conduction_edge_in_hse06_ev": -0.14, "above_valence_edge_in_r2scan_ev": 4.01, "notes_on_hse06": ["Here it lies above the conduction edge, so charge −1 is at best metastable.", "Here the spin changes on the atoms beside the H, and hardly on the H itself."]}], "vertical_levels": [{"from_charge": "+1", "to_charge": "0", "above_valence_edge_in_hse06_ev": 4.72, "below_conduction_edge_in_hse06_ev": 0.16}, {"from_charge": "0", "to_charge": "+1", "above_valence_edge_in_hse06_ev": 2.77, "below_conduction_edge_in_hse06_ev": 2.11}, {"from_charge": "−1", "to_charge": "0", "above_valence_edge_in_hse06_ev": 3.78, "below_conduction_edge_in_hse06_ev": 1.1}], "u_by_charge_in_hse06_ev": {"0": 1.23}, "states_in_hse06": [{"charge": "+1", "unpaired_electrons": 0, "lowest_of_the_charges_tried_at_fermi_levels": "below 3.79 eV", "formation_energy_in_hse06_ev": 1.14, "formation_energy_in_r2scan_ev": 2.11, "correction_included_in_hse06_ev": 0.02, "bonds_of_the_added_H": "Ta at 1.75 Å", "unpaired_electrons_tried_in_either_method": [0], "starts": {"HSE06": 1, "r²SCAN": 7}, "largest_force_ev_per_angstrom": 0.032, "relaxed_positions_of_atoms_that_moved_over_0.15_angstrom": {"O10": [4.76, 6.03, 8.07], "O63": [4.78, 1.47, 2.86], "O69": [7.1, 4.35, 9.13], "Ta103": [6.05, 4.8, 7.6], "H105": [7.88, 3.15, 7.27]}}, {"charge": "0", "unpaired_electrons": 1, "carriers": "on or beside the defect", "lowest_of_the_charges_tried_at_fermi_levels": "above 3.79 eV", "formation_energy_in_hse06_ev": 4.94, "formation_energy_in_r2scan_ev": 5.17, "bonds_of_the_added_H": "Ta at 1.80, Ta at 2.27 Å", "atoms_with_most_spin": [{"atom": "Ta80", "spin": 0.7, "from_the_added_atom_angstrom": 1.8, "bonds": "H at 1.80, O at 1.82, O at 1.98, O at 2.07, O at 2.25 Å"}], "unpaired_electrons_tried_in_either_method": [1], "starts": {"HSE06": 1, "r²SCAN": 8}, "largest_force_ev_per_angstrom": 0.027, "relaxed_positions_of_atoms_that_moved_over_0.15_angstrom": {"O63": [4.77, 1.44, 2.85], "O69": [7.08, 4.36, 9.21], "H105": [7.77, 3.2, 7.14]}}, {"charge": "−1", "unpaired_electrons": 0, "carriers": "on or beside the defect", "formation_energy_in_hse06_ev": 9.95, "formation_energy_in_r2scan_ev": 9.18, "correction_included_in_hse06_ev": 0.07, "bonds_of_the_added_H": "Ta at 1.82, Ta at 2.28 Å", "other_minima": [{"uncorrected_energy_over_this_in_hse06_ev": -0.28, "unpaired_electrons": 2, "carriers": "some trapped elsewhere in the film"}], "unpaired_electrons_tried_in_either_method": [0, 2], "starts": {"HSE06": 2, "r²SCAN": 13}, "largest_force_ev_per_angstrom": 0.035, "relaxed_positions_of_atoms_that_moved_over_0.15_angstrom": {"O44": [9.19, 1.8, 5.63], "O50": [7.94, 0.28, 7.7], "O63": [4.72, 1.43, 2.85], "O64": [1.01, 0.75, 5.07], "O69": [7.11, 4.33, 9.2], "O73": [10.84, 2.38, 7.73], "Ta91": [11.13, 1.35, 5.91], "H105": [7.76, 3.11, 7.14]}}]}